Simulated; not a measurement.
{"formula": "Cu3AsS4", "space_group": "I-42m", "property": "shifts of the vibrations at Γ with pressure", "method": {"name": "harmonic modes at Γ, from force constants by perturbation theory in r²SCAN, in cells with 2% less and more volume, with the shape and atoms relaxed", "program": "The DFT code, with our own scripts for the modes and their slopes", "known_error": "In our only test on a metal, Sb, the slope was nearly twice the measured one, while in 14 insulators without moments, half of 62 measured slopes, all under 10 cm⁻¹ per GPa, were met within 0.4."}, "notes": ["A Grüneisen parameter is −d ln ν/d ln V, and a slope is that times the frequency over the bulk modulus, both at zero pressure and 0 K.", "In our tests, two codes' Grüneisen parameters differed by up to 0.15 for lines above 170 cm⁻¹, and mostly by up to 0.4 for those from 90 to 150, and none under 90 was compared. For a line near 90 cm⁻¹ that pressure softens fast, they were −5.9 and −4.4.", "The k-points can move a metal's low modes far: in our tests a denser mesh raised one by half in one metal, and made a large imaginary one real in another.", "The remaining notes are on the crystal's structure and ground state.", "r²SCAN puts Cu's and Ag's filled d levels too high, so such a compound's gap is typically 0.6 to 1.1 eV too narrow, and can close."], "caution": "Some of these results are doubtful; see the notes after them.", "structure": {"cell": {"a": 5.259, "c": 10.481}, "sites": [["Cu", "2a", 0, 0, 0], ["Cu", "4d", 0, 0.5, 0.25], ["As", "2b", 0, 0, 0.5], ["S", "8i", 0.2531, 0.2531, 0.1258]], "relaxed_in": "r²SCAN", "starting_structure": "a calculated one from the Materials Cloud three-dimensional crystals database, as copied in the data set Massive Atomic Diversity"}, "values": {"highest_mode_slope_cm-1_per_GPa": 7.4, "highest_mode_gruneisen_parameter": 1.83, "least_gruneisen_parameter_of_modes_from_50_cm-1": -0.7, "modes": [{"frequency_cm-1": 75, "symmetry": "E", "allowed_in": "Raman and infrared", "gruneisen_parameter": -0.7, "slope_cm-1_per_GPa": -0.6, "kinetic_energy_and_motion": "Cu 81%, S 16%"}, {"frequency_cm-1": 89, "symmetry": "B1", "allowed_in": "Raman", "gruneisen_parameter": 0.5, "slope_cm-1_per_GPa": 0.6, "kinetic_energy_and_motion": "Cu 88%"}, {"frequency_cm-1": 107, "symmetry": "E", "allowed_in": "Raman and infrared", "gruneisen_parameter": 0.8, "slope_cm-1_per_GPa": 1.1, "kinetic_energy_and_motion": "Cu 66%, As 21%"}, {"frequency_cm-1": 109, "symmetry": "B2", "allowed_in": "Raman and infrared", "gruneisen_parameter": 1.3, "slope_cm-1_per_GPa": 1.8, "kinetic_energy_and_motion": "Cu 72%, As 20%"}, {"frequency_cm-1": 157, "symmetry": "E", "allowed_in": "Raman and infrared", "gruneisen_parameter": 2.3, "slope_cm-1_per_GPa": 4.4, "kinetic_energy_and_motion": "Cu 69%, As 19%"}, {"frequency_cm-1": 172, "symmetry": "B2", "allowed_in": "Raman and infrared", "gruneisen_parameter": 1.92, "slope_cm-1_per_GPa": 4.0, "kinetic_energy_and_motion": "Cu 63%, As 24%"}, {"frequency_cm-1": 252, "symmetry": "B2", "allowed_in": "Raman and infrared", "gruneisen_parameter": 2.16, "slope_cm-1_per_GPa": 6.6, "kinetic_energy_and_motion": "S 80%, Cu 16%; stretches Cu–S"}, {"frequency_cm-1": 252, "symmetry": "E", "allowed_in": "Raman and infrared", "gruneisen_parameter": 2.21, "slope_cm-1_per_GPa": 6.8, "kinetic_energy_and_motion": "S 74%, Cu 20%; stretches Cu–S"}, {"frequency_cm-1": 275, "symmetry": "A1", "allowed_in": "Raman", "gruneisen_parameter": 2.38, "slope_cm-1_per_GPa": 8.0, "kinetic_energy_and_motion": "S 100%; stretches As–S and Cu–S"}, {"frequency_cm-1": 276, "symmetry": "E", "allowed_in": "Raman and infrared", "gruneisen_parameter": 2.22, "slope_cm-1_per_GPa": 7.5, "kinetic_energy_and_motion": "S 85%, Cu 15%; stretches Cu–S"}, {"frequency_cm-1": 294, "symmetry": "A2", "allowed_in": "neither Raman nor infrared", "gruneisen_parameter": 1.67, "slope_cm-1_per_GPa": 6.0, "kinetic_energy_and_motion": "S 100%; stretches Cu–S"}, {"frequency_cm-1": 311, "symmetry": "A1", "allowed_in": "Raman", "gruneisen_parameter": 1.65, "slope_cm-1_per_GPa": 6.3, "kinetic_energy_and_motion": "S 100%; stretches Cu–S"}, {"frequency_cm-1": 312, "symmetry": "E", "allowed_in": "Raman and infrared", "gruneisen_parameter": 1.96, "slope_cm-1_per_GPa": 7.5, "kinetic_energy_and_motion": "S 68%, As 32%; stretches As–S"}, {"frequency_cm-1": 323, "symmetry": "B1", "allowed_in": "Raman", "gruneisen_parameter": 1.78, "slope_cm-1_per_GPa": 7.0, "kinetic_energy_and_motion": "S 88%; stretches Cu–S"}, {"frequency_cm-1": 330, "symmetry": "B2", "allowed_in": "Raman and infrared", "gruneisen_parameter": 1.83, "slope_cm-1_per_GPa": 7.4, "kinetic_energy_and_motion": "S 67%, As 33%; stretches As–S"}], "bulk_modulus_GPa": 82, "percent_change_of_axes_for_1_percent_of_volume": {"a": 0.34, "c": 0.33}}, "ground_state": {"method": "r²SCAN", "program": "dft", "energy_above_hull_meV_per_atom": 22, "magnetic_order": "none"}, "notes_on_the_results": {"notes": ["If it's really a metal, free electrons largely hide the infrared lines.", "A separate calculation of its harmonic spectrum, by frozen waves, found no imaginary mode at its own wavevectors."]}, "run_times": {"this_property": ["r²SCAN relaxation in a fixed cell, 5 runs (8 atoms, 600 k-points): from 7 s (1 step) to 14 s (3 steps) on 16 vCPUs (AMD EPYC), summing to 57 s.", "r²SCAN DFPT Γ-point phonons with their ground state, 3 runs (8 atoms, 600 k-points): 8.6 to 9.0 min each on 16 vCPUs (AMD EPYC), summing to 26 min.", "Together these used 7.3 vCPU-hours."]}}